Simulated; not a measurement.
{"formula": "C24H36F3NO2", "space_group": "P1", "property": "orbital make-up of the electronic states", "method": {"name": "r²SCAN+rVV10, with Löwdin's projections of the states", "program": "our DFT code", "known_error": "In our tests on 61 crystals, our DFT code and VASP agreed within 0.05 eV on a centre and 1 point on a share nine times in ten, but another choice of orbitals often changes a share by 10 to 60% of itself, and typically moves a centre by 0.1 eV, or by 0.3 for an early metal's d and 0.7 for a metal's p."}, "notes": ["Our DFT code projects the states on free atoms' orbitals, made orthogonal by Löwdin's method, and our own script averages over energy, so counts and shares are approximate.", "A shell's centre is the mean energy of the middle 80% of its filled states, over all its element's atoms, and its marks are the means around their 10% and 90% points. Its count includes its share of the bonds, so a formally empty shell has one too.", "What a shell has below the lowest energy that is counted, as in the 2s bands of N, O and F, is left out, so its count can be short.", "Energies are from the valence-band top, and states are counted down to −12 eV. A shell may have gaps between its marks, so its centre is a mean and needn't be a level. Weight in a distant band can pull a mark far out, and the centre too.", "The shares of the highest filled and the lowest empty state are means over any states that are degenerate with them. Those within 0.3 eV can differ, since a flatter band nearby can outweigh that state.", "The rest of the states lies in shells that aren't named, such as most elements' outer s, or in no orbital, as between the atoms.", "The remaining notes are on the crystal's structure and ground state.", "In a crystal of molecules, the gap in r²SCAN+rVV10 was typically 35 to 45% narrower than by G₀W₀ in our tests."], "structure": {"cell": {"a": 8.023, "b": 8.79, "c": 9.253, "alpha": 69.87, "beta": 73.8, "gamma": 62.84}, "sites": [["C", "1a", 0, 0, 0], ["C", "1a", 0.0026, 0.1772, 0.1464], ["C", "1a", 0.0646, 0.1174, 0.0113], ["C", "1a", 0.1632, 0.2491, 0.6126], ["C", "1a", 0.1774, 0.5338, 0.4], ["C", "1a", 0.1917, 0.1601, 0.4862], ["C", "1a", 0.2067, 0.1768, 0.8883], ["C", "1a", 0.2422, 0.395, 0.5504], ["C", "1a", 0.2495, 0.6786, 0.3637], ["C", "1a", 0.3532, 0.5504, 0.9191], ["C", "1a", 0.4451, 0.6782, 0.8154], ["C", "1a", 0.4588, 0.3153, 0.5242], ["C", "1a", 0.4642, 0.0459, 0.6979], ["C", "1a", 0.4649, 0.6048, 0.3492], ["C", "1a", 0.4934, 0.3737, 1.0008], ["C", "1a", 0.5004, 0.7562, 0.9096], ["C", "1a", 0.5348, 0.4543, 0.4911], ["C", "1a", 0.5341, 0.7474, 0.3269], ["C", "1a", 0.5875, 0.8904, 0.8172], ["C", "1a", 0.7869, 0.7983, 0.7311], ["C", "1a", 0.8149, 0.004, 0.2547], ["C", "1a", 0.8757, 0.9438, 0.121], ["C", "1a", 0.8799, 0.1202, 0.2678], ["C", "1a", 0.9506, 0.3265, 0.6682], ["H", "1a", 0.0232, 0.5926, 0.4091], ["H", "1a", 0.049, 0.952, 0.896], ["H", "1a", 0.0536, 0.268, 0.1562], ["H", "1a", 0.0917, 0.251, 0.4045], ["H", "1a", 0.1528, 0.3211, 0.8614], ["H", "1a", 0.1618, 0.0416, 0.5382], ["H", "1a", 0.1859, 0.7478, 0.457], ["H", "1a", 0.1962, 0.4658, 0.6413], ["H", "1a", 0.2028, 0.7779, 0.2568], ["H", "1a", 0.2326, 0.4705, 0.3032], ["H", "1a", 0.2399, 0.6139, 1.0046], ["H", "1a", 0.2842, 0.5269, 0.8471], ["H", "1a", 0.3326, 0.1241, 0.4179], ["H", "1a", 0.3327, 0.1289, 0.9414], ["H", "1a", 0.3461, 0.7862, 0.7388], ["H", "1a", 0.3744, 0.824, 0.9838], ["H", "1a", 0.4246, 0.2839, 0.0712], ["H", "1a", 0.4902, -0.0015, 0.5954], ["H", "1a", 0.4775, 0.8024, 0.4286], ["H", "1a", 0.4902, 0.8552, 0.2238], ["H", "1a", 0.5089, 0.2564, 0.4243], ["H", "1a", 0.4896, 0.5065, 0.5938], ["H", "1a", 0.5252, 0.5498, 0.247], ["H", "1a", 0.5637, 0.3877, 0.0781], ["H", "1a", 0.5693, 0.6083, 0.7408], ["H", "1a", 0.6049, 0.3088, 0.9156], ["H", "1a", 0.6003, 0.6518, 0.9869], ["H", "1a", 0.6479, 0.0524, 0.8703], ["H", "1a", 0.6895, 0.3929, 0.4746], ["H", "1a", 0.6887, 0.6928, 0.3147], ["H", "1a", 0.7196, 0.9584, 0.3491], ["H", "1a", 0.8262, 0.8534, 0.1095], ["H", "1a", 0.8371, 0.1639, 0.3736], ["H", "1a", 0.8796, 0.4333, 0.5744], ["H", "1a", 0.8939, 0.2257, 0.6996], ["H", "1a", 0.9144, 0.3808, 0.7676], ["O", "1a", 0.5374, 0.1787, 0.6558], ["O", "1a", 0.6205, 0.949, 0.927], ["N", "1a", 0.2627, 0.1137, 0.7472], ["F", "1a", 0.7823, 0.7523, 0.608], ["F", "1a", 0.8867, 0.9, 0.6778], ["F", "1a", 0.8908, 0.6493, 0.8275]], "relaxed_in": "r²SCAN+rVV10", "starting_structure": "a measured one from the Crystallography Open Database"}, "values": {"filled_shells": {"C 2p": {"electrons_per_atom": 2.9, "centre_eV": -4.76, "lower_mark_eV": -9.0, "upper_mark_eV": -1.9}, "H 1s": {"electrons_per_atom": 0.7, "centre_eV": -4.98, "lower_mark_eV": -9.6, "upper_mark_eV": -2.4}, "O 2p": {"electrons_per_atom": 4.6, "centre_eV": -4.28, "lower_mark_eV": -8.9, "upper_mark_eV": -1.2}, "N 2p": {"electrons_per_atom": 3.5, "centre_eV": -3.65, "lower_mark_eV": -9.1, "upper_mark_eV": 0.0}, "F 2p": {"electrons_per_atom": 5.1, "centre_eV": -6.49, "lower_mark_eV": -9.9, "upper_mark_eV": -4.7}}, "shares_within_0.3_eV_of_the_valence_band_top_percent": {"N 2p": 55, "C 2p": 22, "O 2p": 11, "H 1s": 6, "the rest": 6}, "shares_within_0.3_eV_of_the_conduction_band_bottom_percent": {"C 2p": 86, "H 1s": 5, "the rest": 9}, "shares_of_the_highest_filled_state_percent": {"N 2p": 55, "C 2p": 23, "O 2p": 11, "H 1s": 6, "the rest": 6}, "shares_of_the_lowest_empty_state_percent": {"C 2p": 82, "H 1s": 7, "the rest": 11}}, "ground_state": {"method": "r²SCAN+rVV10", "program": "our DFT code", "energy_above_hull_meV_per_atom": 149, "magnetic_order": "none"}, "notes_on_the_results": {"notes": ["The remaining notes are on the crystal's structure and ground state.", "Its volume ends 9% smaller than in the measured structure from which it began. The calculation leaves out thermal and zero-point expansion."]}, "run_times": {"this_property": ["Our DFT code, r²SCAN+rVV10 single point with density of states (66 atoms, 48 k-points, 504-point k-mesh for the density of states): 6.3 min on 16 vCPUs (AMD EPYC)."]}}